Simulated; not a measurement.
{"formula": "Ca3MgO4", "space_group": "Pmmm", "property": "surface energy and band edges", "of": {"face": "(1 0 2)", "termination": "Ca3MgO4, with Ca3MgO4 at 2.33 Å beneath it as cut"}, "method": {"name": "r²SCAN on a slab, with HSE06 for the band edges that are marked so", "program": "dft", "known_error": "In our tests on ten faces, ionisation energies were on average 0.4 eV off in HSE06 and 0.8 in r²SCAN, and up to 1.1 and 1.7 too low (MgO), and seven faces' affinities 0.3 and 0.4 eV off on average, and up to 0.9 and 1.2; the surface energy is untested."}, "notes": ["The band edges are the crystal's own, and leave out the face's states in the gap.", "The cut breaks 13.7 Ca–O (2.29 to 2.43 Å) and 4.6 Mg–O (2.23 Å) bonds per nm², for the two new faces together.", "The slab is bare and stoichiometric. A learned potential (PET-OMat) chose its cut and starting positions, from which r²SCAN relaxed it, with its middle held. A reconstruction may have been missed.", "The remaining notes are on the crystal's structure and ground state.", "The gap in r²SCAN is typically 20 to 30% too narrow, by our tests."], "caution": "Some of these results are doubtful; see the notes after them.", "values": {"surface_energy_J_per_m2": 0.75, "ionisation_energy_eV": 4.47, "electron_affinity_eV": -0.02, "ionisation_energy_hse06_eV": 5.11, "electron_affinity_hse06_eV": -0.52, "gap_at_face_eV": 3.51, "filled_surface_states_above_valence_top_eV": 0.13, "empty_surface_states_below_conduction_bottom_eV": 0.86, "tensile_surface_stress_averaged_over_directions_N_per_m": 2.3, "outer_atoms_move_out_from_slab_middle_A": {"O": {"least": -0.14, "greatest": 0.06}, "Ca": 0.03, "Mg": -0.27}}, "structure": {"cell": {"a": 3.284, "b": 4.7, "c": 6.607}, "sites": [["Ca", "1a", 0, 0, 0], ["Ca", "2t", 0.5, 0.5, 0.2577], ["Mg", "1c", 0, 0, 0.5], ["O", "1e", 0, 0.5, 0], ["O", "1g", 0, 0.5, 0.5], ["O", "2s", 0.5, 0, 0.2707]], "relaxed_in": "r²SCAN", "starting_structure": "a calculated one from the Open Quantum Materials Database", "slab": {"atoms": 64, "thickness_A": 18.6, "surface_cell": {"a": 4.7, "b": 9.32, "gamma": 90.0}}}, "ground_state": {"method": "r²SCAN", "program": "dft", "energy_above_hull_meV_per_atom": 85, "magnetic_order": "none"}, "notes_on_the_results": {"notes": ["The lowest of the face's empty states lies only 0.84 eV under the vacuum level, and so may reach well outside the face."]}, "run_times": {"this_property": ["The learned potential PET-OMat, first guess at the structure, which DFT may not use (8 atoms): 12 s on 4 vCPUs (AMD EPYC).", "The learned potential PET-OMat, screening and relaxations of candidate slabs, 3 runs (at most 128 atoms): from 30 s (1 face) to 3.6 min (13 faces) on 16 vCPUs, summing to 4.9 min.", "r²SCAN relaxation in a fixed cell, 6 runs (cell with vacuum): from 9 s (24 atoms, 15 k-points, 3 steps) to 30 s (64 atoms, 8 k-points, 4 steps) on 16 vCPUs (AMD EPYC), summing to 1.7 min.", "r²SCAN single point, 5 runs (cell with vacuum): from 12 s (40 atoms, 15 k-points) to 19 s (64 atoms, 15 k-points) on 16 vCPUs (AMD EPYC), summing to 83 s.", "r²SCAN single point, 8 runs: from 6 s (8 atoms, 168 k-points) to 28 s (32 atoms, 20 k-points, cell with vacuum) on 4 vCPUs (AMD EPYC), summing to 2.1 min.", "r²SCAN single point with band energies, 3 runs (cell with vacuum): from 38 s (48 atoms, 20 k-points, bands at 22 k-points) to 54 s (64 atoms, 15 k-points, bands at 18 k-points) on 16 vCPUs (AMD EPYC), summing to 2.3 min.", "r²SCAN single point with band energies, 2 runs (8 atoms, bands at 1 k-point): 5 s (64 k-points) and 5 s (108 k-points) on 4 vCPUs (AMD EPYC).", "HSE06 single point with band energies (8 atoms, 64 k-points, bands at 1 k-point): 10 s on 16 vCPUs (AMD EPYC).", "HSE06 single point, 3 runs (cell with vacuum): from 20 s (32 atoms, 6 k-points) to 37 s (40 atoms, 6 k-points) on 16 vCPUs (AMD EPYC), summing to 79 s.", "Together these used 3.3 vCPU-hours.", "These runs were for 3 cuts of its faces together."]}}